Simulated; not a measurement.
{"formula": "Ag2Ga2Sn", "space_group": "C2/m", "property": "relaxed structure and formation energy", "method": {"name": "r²SCAN", "program": "dft", "known_error": "On alloys and other crystals with few anions or none in our tests, it missed measured formation enthalpies by 0.05 eV per atom and volumes by 1.5% on average. Its competing phases and elements may have used any of our builds. Put on one zero, their energies agreed within 0.13 meV per atom in nine of ten, but about one magnetic run in fifty ended in another state."}, "notes": ["A learned potential took the relaxation's first steps, and DFT finished it. No distortion of lower symmetry was looked for, except any that an order of spins or orbitals brings, so the crystal may be unstable against one.", "The values with spin–orbit coupling rest on a further run, with no atom moved. All the others leave it out.", "The hull is built from a list of measured and predicted phases of these elements, in the same method. Most of those were relaxed by a learned potential and then loosely by DFT, which in a few left the potential's cell as it was.", "In our tests the cohesive energies of 22 transition metals missed by 0.4 eV per atom on average, and a compound carries its elements' errors in proportion.", "The states at the Fermi level are averaged over about 0.1 eV.", "The formation energy is relative to fcc Ag, α-Ga and grey Sn.", "Our list of phases has no other structure of this formula, so none was compared.", "r²SCAN puts grey tin, the reference for Sn, about 0.1 eV per atom too far below white tin, the metal (against the real difference in Mehl et al., arXiv:2010.07168). So a metal's formation energy can be about 0.1 eV too high for each Sn atom, as our fit to measured intermetallics also finds, with a wide scatter. That changes its energy above the hull only where elemental Sn is a competing phase."], "structure": {"cell": {"a": 8.775, "b": 4.035, "c": 6.565, "beta": 122.96}, "sites": [["Ag", "4i", 0.1806, 0, 0.7556], ["Ga", "4i", 0.4013, 0, 0.5965], ["Sn", "2a", 0, 0, 0]], "relaxed_in": "r²SCAN", "before_relaxation": {"source": "a calculated one from the Alexandria database", "space_group": "C2/m", "cell": {"a": 9.076, "b": 4.322, "c": 6.555, "beta": 129.04}, "sites": [["Ag", "4i", 0.1884, 0, 0.7703], ["Ga", "4i", 0.4069, 0, 0.6028], ["Sn", "2a", 0, 0, 0]]}}, "values": {"formation_energy_eV_per_atom": 0.122, "energy_above_hull_meV_per_atom": 129, "cohesive_energy_eV_per_atom": 2.81, "band_gap_eV": 0.0, "states_at_fermi_level_per_eV_per_atom": 0.3, "unenhanced_sommerfeld_coefficient_mJ_per_K2_per_mol_of_atoms": 0.7, "density_g_per_cm3": 8.07, "volume_Å3_per_atom": 19.5, "magnetic_order": "none", "formation_energy_with_spin_orbit_eV_per_atom": 0.123, "band_gap_with_spin_orbit_eV": 0.0, "states_at_fermi_level_with_spin_orbit_per_eV_per_atom": 0.3, "dimensions_of_bonding": 3, "is_polar": false, "nearest_neighbours_Å": {"Ag–Ga": 2.65, "Ga–Ga": 2.65, "Ag–Sn": 2.8}, "neighbours": {"Ag": "5 Ga (1 at 2.65, 2 at 2.85 and 2 at 2.90 Å), 3 Sn (1 at 2.80 and 2 at 3.10 Å) and 3 Ag (1 at 3.12 and 2 at 3.41 Å)", "Ga": "3 Ga (1 at 2.65 and 2 at 3.01 Å), 5 Ag (1 at 2.65, 2 at 2.85 and 2 at 2.90 Å) and 2 Sn at 3.06 Å", "Sn": "6 Ag (2 at 2.80 and 4 at 3.10 Å) and 4 Ga at 3.06 Å"}, "lowest_mixture_of_other_formulas": [{"formula": "Ag3Ga", "space_group": "R3", "share_of_atoms": 0.533, "formation_energy_eV_per_atom": -0.014, "structure_is_by_analogy": true}, {"formula": "Ga", "share_of_atoms": 0.267}, {"formula": "Sn", "share_of_atoms": 0.2}], "energy_above_that_mixture_meV_per_atom": 129}, "notes_on_the_results": {"notes": ["No lower state came from starting with parallel spins."]}, "run_times": {"relaxation_and_ground_state": ["The learned potential PET-MAD, first guess at the structure, which DFT may not use (5 atoms): 14 s on 4 vCPUs (Intel Xeon).", "r²SCAN single point, 5 runs (5 atoms): from 8 s (384 k-points, spin-polarised, light settings) to 19 s (960 k-points) on 4 vCPUs, summing to 65 s.", "r²SCAN relaxation, 3 runs (5 atoms): from 7 s (384 k-points, 9 steps) to 8 s (960 k-points, 5 steps) on 16 vCPUs, summing to 23 s.", "r²SCAN single point with band energies (5 atoms, 480 k-points, bands at 614 k-points): 8 s on 16 vCPUs (AMD EPYC).", "r²SCAN single point with density of states (5 atoms, 196 k-points, 1,568-point k-mesh for the density of states): 18 s on 4 vCPUs (Intel Xeon).", "r²SCAN+SOC single point with density of states (5 atoms, 196 k-points, 1,568-point k-mesh for the density of states): 31 s on 16 vCPUs (Intel Xeon).", "Together these used 23 vCPU-minutes."]}}